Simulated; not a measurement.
{"formula": "Ba2MgSi2O7", "space_group": "P-42_1m", "property": "phonon spectrum", "method": {"name": "harmonic phonons by finite displacements in r²SCAN", "program": "The DFT code for the forces and phonopy 4.13 for the interpolation, with our own scripts for the force constants and sums", "known_error": "In our tests of r²SCAN on insulators without moments, the highest optical frequency at Γ, without any longitudinal shift, was typically 1.3% from the measured one (91 crystals) and the entropy at 298 K 1.2% (62), with nine in ten within about 6 and 4%, but one soft polar mode was 30% too low."}, "notes": ["The force constants are from frozen waves at 6 distinct wavevectors, on a superlattice that is at least 10 Å across.", "The LO–TO splitting is from Born charges and ε∞ found by perturbation theory with r²SCAN.", "The optical frequencies at Γ are without the shift of the longitudinal modes.", "The sums over the modes are given whether or not the crystal survives to each temperature, and leave out anharmonicity and thermal expansion.", "An instability between the calculated wavevectors could be missed, as could a weak one to a uniform strain.", "The Debye temperature is that of a Debye spectrum with the same mean frequency, and can lie far from the usual one, which rests on the sound waves.", "The dispersion's lines are in the reciprocal axes of the conventional cell, and run from Γ up to the wave that doubles the primitive cell. A point with * is interpolated, which is least sure for the lowest branches, and can make a real mode imaginary. At ζ = 0 the longitudinal modes have their shift for that direction.", "The remaining notes are on the crystal's structure and ground state.", "The gap in r²SCAN is typically 20 to 30% too narrow, by our tests."], "values": {"has_imaginary_modes": false, "highest_frequency_cm-1": 1054, "optical_frequencies_at_gamma_cm-1": [64, 82, 82, 93, 103, 108, 108, 116, 128, 128, 146, 146, 153, 154, 154, 179, 190, 190, 194, 194, 196, 201, 223, 223, 230, 246, 250, 284, 290, 298, 317, 317, 342, 342, 359, 375, 375, 414, 442, 444, 444, 453, 454, 455, 466, 482, 482, 540, 540, 567, 568, 568, 577, 630, 648, 823, 823, 888, 889, 896, 903, 903, 956, 956, 959, 969, 973, 983, 983], "highest_longitudinal_frequency_at_gamma_cm-1": 1054, "frequencies_at_zone_boundary_cm-1": {"X": [58, 58, 60, 60, 86, 86, 89, 89, 99, 99, 123, 123, 140, 140, 156, 156, 164, 164, 169, 169, 188, 188, 204, 204, 225, 225, 241, 241, 259, 259, 271, 271, 309, 309, 326, 326, 341, 341, 361, 361, 442, 442, 448, 448, 456, 456, 475, 475, 513, 513, 525, 525, 558, 558, 583, 583, 642, 642, 829, 829, 889, 889, 900, 900, 939, 939, 967, 967, 971, 971, 995, 995], "M": [64, 64, 77, 77, 78, 78, 85, 85, 104, 104, 128, 128, 130, 130, 153, 153, 161, 161, 184, 184, 185, 185, 193, 193, 217, 217, 244, 244, 267, 267, 294, 294, 300, 300, 304, 304, 327, 327, 390, 390, 438, 438, 446, 446, 466, 466, 469, 469, 507, 507, 521, 521, 546, 546, 588, 588, 650, 650, 831, 831, 892, 892, 898, 898, 934, 934, 968, 968, 969, 969, 995, 995], "Z": [65, 65, 67, 82, 88, 88, 89, 105, 105, 107, 107, 109, 123, 127, 140, 142, 147, 147, 152, 152, 180, 194, 194, 209, 217, 219, 226, 226, 239, 250, 288, 290, 317, 317, 325, 340, 348, 348, 388, 388, 415, 444, 448, 448, 456, 456, 465, 473, 480, 480, 533, 533, 554, 554, 570, 597, 637, 641, 823, 823, 888, 889, 902, 902, 903, 947, 972, 972, 979, 979, 982, 1054], "R": [70, 70, 77, 77, 84, 84, 102, 102, 105, 105, 118, 118, 125, 125, 132, 132, 153, 153, 173, 173, 177, 177, 194, 194, 228, 228, 232, 232, 249, 249, 272, 272, 305, 305, 335, 335, 348, 348, 371, 371, 443, 443, 451, 451, 465, 465, 472, 472, 490, 490, 512, 512, 552, 552, 588, 588, 640, 640, 826, 826, 886, 886, 903, 903, 927, 927, 975, 975, 977, 977, 1015, 1015], "A": [73, 73, 83, 83, 84, 84, 96, 96, 101, 101, 120, 120, 123, 123, 133, 133, 164, 164, 178, 178, 190, 190, 190, 190, 194, 194, 234, 234, 270, 270, 293, 293, 296, 296, 317, 317, 340, 340, 377, 377, 440, 440, 453, 453, 465, 465, 472, 472, 497, 497, 506, 506, 552, 552, 586, 586, 644, 644, 830, 830, 887, 887, 898, 898, 931, 931, 977, 977, 986, 986, 1000, 1000]}, "dispersion_cm-1": {"(ζ, 0, 0)": {"ζ = 0": [0, 0, 0, 64, 82, 82, 93, 103, 108, 109, 116, 128, 144, 146, 146, 153, 154, 155, 179, 190, 192, 194, 196, 201, 215, 223, 229, 230, 246, 250, 284, 290, 298, 317, 317, 342, 343, 359, 375, 388, 414, 442, 444, 453, 454, 455, 466, 475, 482, 508, 540, 543, 567, 568, 571, 577, 630, 648, 823, 837, 888, 889, 896, 903, 936, 956, 959, 965, 969, 973, 983, 1004], "ζ = 1/4*": [32, 34, 54, 67, 78, 86, 88, 96, 103, 107, 122, 130, 138, 140, 147, 155, 159, 163, 175, 178, 188, 193, 201, 203, 219, 224, 229, 240, 247, 257, 276, 288, 306, 309, 322, 326, 349, 353, 366, 369, 430, 442, 447, 454, 455, 456, 467, 475, 490, 512, 535, 537, 561, 562, 577, 582, 634, 647, 825, 835, 889, 889, 897, 903, 936, 947, 965, 966, 969, 973, 987, 1001], "ζ = 1/2": [58, 58, 60, 60, 86, 86, 89, 89, 99, 99, 123, 123, 140, 140, 156, 156, 164, 164, 169, 169, 188, 188, 204, 204, 225, 225, 241, 241, 259, 259, 271, 271, 309, 309, 326, 326, 341, 341, 361, 361, 442, 442, 448, 448, 456, 456, 475, 475, 513, 513, 525, 525, 558, 558, 583, 583, 642, 642, 829, 829, 889, 889, 900, 900, 939, 939, 967, 967, 971, 971, 995, 995]}, "(ζ, ζ, 0)": {"ζ = 0": [0, 0, 0, 64, 82, 82, 93, 103, 108, 109, 116, 128, 144, 146, 146, 153, 154, 155, 179, 190, 192, 194, 196, 201, 215, 223, 229, 230, 246, 250, 284, 290, 298, 317, 317, 342, 343, 359, 375, 388, 414, 442, 444, 453, 454, 455, 466, 475, 482, 508, 540, 543, 567, 568, 571, 577, 630, 648, 823, 837, 888, 889, 896, 903, 936, 956, 959, 965, 969, 973, 983, 1004], "ζ = 1/4*": [40, 46, 69, 72, 80, 84, 86, 92, 100, 109, 123, 125, 131, 134, 153, 158, 167, 168, 172, 173, 180, 197, 200, 204, 213, 223, 231, 244, 250, 260, 270, 287, 314, 314, 325, 325, 329, 342, 357, 390, 433, 442, 446, 454, 459, 460, 469, 471, 492, 512, 522, 537, 551, 559, 582, 586, 639, 650, 826, 834, 890, 890, 897, 901, 936, 942, 966, 967, 969, 972, 989, 1000], "ζ = 1/2": [64, 64, 77, 77, 78, 78, 85, 85, 104, 104, 128, 128, 130, 130, 153, 153, 161, 161, 184, 184, 185, 185, 193, 193, 217, 217, 244, 244, 267, 267, 294, 294, 300, 300, 304, 304, 327, 327, 390, 390, 438, 438, 446, 446, 466, 466, 469, 469, 507, 507, 521, 521, 546, 546, 588, 588, 650, 650, 831, 831, 892, 892, 898, 898, 934, 934, 968, 968, 969, 969, 995, 995]}, "(0, 0, ζ)": {"ζ = 0": [0, 0, 0, 64, 82, 82, 93, 103, 108, 108, 116, 128, 128, 146, 153, 153, 154, 154, 190, 190, 194, 194, 196, 201, 218, 223, 223, 230, 246, 263, 284, 298, 300, 317, 317, 342, 342, 359, 375, 375, 414, 442, 444, 444, 453, 454, 455, 470, 482, 482, 540, 540, 567, 568, 568, 604, 630, 651, 823, 823, 888, 890, 896, 903, 903, 956, 956, 959, 973, 983, 983, 1054], "ζ = 1/4*": [47, 47, 65, 82, 82, 84, 89, 96, 105, 105, 120, 125, 125, 132, 133, 147, 147, 150, 171, 171, 193, 193, 195, 205, 215, 225, 225, 226, 242, 256, 286, 293, 313, 317, 317, 345, 345, 351, 381, 381, 415, 444, 446, 446, 453, 457, 462, 469, 481, 481, 537, 537, 560, 560, 569, 601, 633, 647, 823, 823, 888, 890, 900, 902, 902, 953, 964, 964, 978, 982, 982, 1054], "ζ = 1/2": [65, 65, 67, 82, 88, 88, 89, 105, 105, 107, 107, 109, 123, 127, 140, 142, 147, 147, 152, 152, 180, 194, 194, 209, 217, 219, 226, 226, 239, 250, 288, 290, 317, 317, 325, 340, 348, 348, 388, 388, 415, 444, 448, 448, 456, 456, 465, 473, 480, 480, 533, 533, 554, 554, 570, 597, 637, 641, 823, 823, 888, 889, 902, 902, 903, 947, 972, 972, 979, 979, 982, 1054]}}, "density_of_states": {"bin_width_cm-1": 100, "percent_of_modes": [11, 21, 13, 11, 13, 9, 3, 0, 7, 11, 1]}, "mean_frequency_cm-1": 416, "mean_frequency_by_element_cm-1": {"Ba": 106, "Mg": 349, "Si": 583, "O": 467}, "debye_temperature_of_the_mean_frequency_K": 798, "widest_gap_cm-1": 172, "branch_groups": [{"branches": 40, "range_cm-1": [0, 390], "kinetic_energy_percent": {"O": 50, "Ba": 30}}, {"branches": 16, "range_cm-1": [414, 604], "kinetic_energy_percent": {"O": 72, "Si": 15, "Mg": 13}}, {"branches": 2, "range_cm-1": [630, 651], "kinetic_energy_percent": {"Si": 54, "O": 44}}, {"branches": 2, "range_cm-1": [823, 837], "kinetic_energy_percent": {"O": 86, "Si": 13}}, {"branches": 12, "range_cm-1": [886, 1054], "kinetic_energy_percent": {"O": 64, "Si": 36}}], "zero_point_energy_meV_per_atom": 77.4, "vibrational_free_energy_meV_per_atom": {"50 K": 77, "100 K": 75, "200 K": 65, "298 K": 49, "600 K": -37, "1000 K": -203}, "vibrational_entropy_J_per_K_mol_atoms": {"50 K": 1.7, "100 K": 5.6, "200 K": 13.3, "298 K": 19.6, "600 K": 33.8, "1000 K": 45.6}, "isochoric_heat_capacity_J_per_K_mol_atoms": {"50 K": 3.5, "100 K": 8.1, "200 K": 14.1, "298 K": 17.7, "600 K": 22.3, "1000 K": 23.9}, "isochoric_specific_heat_at_298_K_J_per_g_K": 0.455, "mean_on_site_force_constant_N_per_m": {"Ba": 111, "Mg": 204, "Si": 730, "O": 280}, "rms_displacement_along_one_axis_at_298_K_Å": {"Ba": 0.085, "Mg": 0.079, "Si": 0.071, "O": 0.094}, "rms_displacement_along_one_axis_at_0_K_Å": {"Ba": 0.037, "Mg": 0.05, "Si": 0.042, "O": 0.059}, "rms_displacement_by_axis_at_298_K_Å": {"Ba": {"c": 0.085, "perpendicular to c": 0.085}, "Mg": {"c": 0.086, "perpendicular to c": 0.075}, "Si": {"c": 0.07, "perpendicular to c": 0.072}, "O": {"c": 0.089, "perpendicular to c": 0.096}}}, "structure": {"cell": {"a": 8.214, "c": 5.424}, "sites": [["Ba", "4e", 0.1648, 0.6648, 0.4899], ["Mg", "2a", 0, 0, 0], ["Si", "4e", 0.3629, 0.8629, 0.0448], ["O", "2c", 0, 0.5, 0.8616], ["O", "4e", 0.3593, 0.8593, 0.7487], ["O", "8f", 0.0778, 0.1944, 0.8226]], "relaxed_in": "r²SCAN", "starting_structure": "a calculated one from the Materials Project"}, "ground_state": {"method": "r²SCAN", "program": "dft", "energy_above_hull_meV_per_atom": 0, "magnetic_order": "none"}, "notes_on_the_results": {"notes": ["The zone's boundary is listed only where a wave doubles the cell. The softest mode there has 73% of its kinetic energy on Ba and 17% on O. Ba moves furthest."]}, "run_times": {"this_property": ["r²SCAN single point, 23 runs (24 atoms, 32 k-points): 23 to 35 s each on 4 vCPUs (AMD EPYC), summing to 11 min.", "r²SCAN single point, 70 runs (48 atoms, 16 k-points): 11 to 28 s each on 16 vCPUs (AMD EPYC), summing to 19 min.", "r²SCAN DFPT permittivity and Born charges with their ground state (24 atoms, 24 k-points, further k-points of its own for the field's response): 16 s on 16 vCPUs (AMD EPYC).", "phonopy, phonon spectrum and thermal properties from given force constants (24 atoms): 5 s on 4 vCPUs (Intel Xeon).", "phonopy, phonon density of states from given force constants (24 atoms): 2 s on 4 vCPUs (Intel Xeon).", "phonopy, phonon dispersion from given force constants (24 atoms): 2 s on 4 vCPUs (Intel Xeon).", "Together these used 6.0 vCPU-hours."]}}